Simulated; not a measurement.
{"formula": "Mg2HfSn", "space_group": "P4/mmm", "property": "electric field gradients and quadrupole couplings", "method": {"name": "r²SCAN", "program": "dft", "known_error": "In our tests on 74 crystals, 83 quadrupole couplings of various elements lay typically 10% from the measured ones, and within 25% four times in five, though small ones can be far off."}, "notes": ["The gradients are for atoms at rest. Vzz is the tensor's principal value of largest size. A coupling is the size of eQVzz/h, for the isotope's tabulated quadrupole moment Q (Stone, IAEA, INDC(NDS)-0833, 2021).", "Spin–orbit coupling is left out, which can move the gradients at and beside Hf and Sn. In our tests it moved some heavy elements' by next to nothing, and Bi's in Bi₂Se₃ by over half."], "caution": "Some of these results are doubtful; see the notes after them.", "structure": {"cell": {"a": 4.319, "c": 4.479}, "sites": [["Mg", "2e", 0, 0.5, 0.5], ["Hf", "1a", 0, 0, 0], ["Sn", "1c", 0.5, 0.5, 0]], "relaxed_in": "r²SCAN", "starting_structure": "a calculated one from the Alexandria database"}, "values": {"sites": {"Mg": {"Vzz_1e21_V_per_m2": 1.64, "asymmetry": 1.0, "isotope": "25Mg", "quadrupole_coupling_size_MHz": 7.91, "highest_NQR_line_MHz": 2.09}, "Hf": {"Vzz_1e21_V_per_m2": -4.14, "asymmetry": 0.0, "isotope": "177Hf", "quadrupole_coupling_size_MHz": 337, "highest_NQR_line_MHz": 72.3}, "Sn": {"Vzz_1e21_V_per_m2": 14.0, "asymmetry": 0.0}}}, "ground_state": {"method": "r²SCAN", "program": "dft", "energy_above_hull_meV_per_atom": 82, "magnetic_order": "none"}, "notes_on_the_results": {"notes": ["At Hf and Sn, a coarser mesh of k-points may change the gradient by up to a quarter, or by 0.04 × 10²¹ V/m² where it is small.", "Where the asymmetry is near 1, Vzz's sign and axis say little."]}, "run_times": {"this_property": ["r²SCAN single point with electric field gradients (4 atoms, 11,492 k-points): 17 s on 16 vCPUs (AMD EPYC).", "r²SCAN single point with electric field gradients (4 atoms, 4,608 k-points): 25 s on 4 vCPUs (AMD EPYC).", "Together these used 6.2 vCPU-minutes."]}}